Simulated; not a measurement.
{"formula": "La2CuAu3Ge4", "space_group": "P-4m2", "property": "electric field gradients and quadrupole couplings", "method": {"name": "r²SCAN", "program": "dft", "known_error": "These runs use's own PAW data, which differ from the ground state's."}, "notes": ["The gradients are for atoms at rest. Vzz is the tensor's principal value of largest size. A coupling is the size of eQVzz/h, for the isotope's tabulated quadrupole moment Q (Stone, IAEA, INDC(NDS)-0833, 2021). A site's number counts its element's sites in the structure's order.", "Spin–orbit coupling is left out, which can move the gradients at and beside Au. In our tests it moved some heavy elements' by next to nothing, and Bi's in Bi₂Se₃ by over half."], "caution": "Some of these results are doubtful; see the notes after them.", "values": {"sites": {"La": {"Vzz_1e21_V_per_m2": 4.66, "asymmetry": 0.0, "isotope": "139La", "quadrupole_coupling_size_MHz": 23.2, "highest_NQR_line_MHz": 4.98}, "Cu": {"Vzz_1e21_V_per_m2": -1.7, "asymmetry": 0.0, "isotope": "63Cu", "quadrupole_coupling_size_MHz": 9.04, "highest_NQR_line_MHz": 4.52}, "Au1": {"Vzz_1e21_V_per_m2": -10.2, "asymmetry": 0.0, "Vzz_axis": "along c", "isotope": "197Au", "quadrupole_coupling_size_MHz": 135, "highest_NQR_line_MHz": 67.5}, "Au2": {"Vzz_1e21_V_per_m2": -5.92, "asymmetry": 0.0, "Vzz_axis": "along c (towards a neighbouring Ge)", "isotope": "197Au", "quadrupole_coupling_size_MHz": 78.3, "highest_NQR_line_MHz": 39.2}, "Ge1": {"Vzz_1e21_V_per_m2": -8.55, "asymmetry": 0.0, "isotope": "73Ge", "quadrupole_coupling_size_MHz": 40.5, "highest_NQR_line_MHz": 6.75}, "Ge2": {"Vzz_1e21_V_per_m2": -8.54, "asymmetry": 0.0, "isotope": "73Ge", "quadrupole_coupling_size_MHz": 40.5, "highest_NQR_line_MHz": 6.75}, "Ge3": {"Vzz_1e21_V_per_m2": -2.66, "asymmetry": 0.82, "isotope": "73Ge", "quadrupole_coupling_size_MHz": 12.6, "highest_NQR_line_MHz": 1.98}}}, "structure": {"cell": {"a": 4.41, "c": 10.511}, "sites": [["La", "2g", 0, 0.5, 0.2423], ["Cu", "1a", 0, 0, 0], ["Au", "1b", 0.5, 0.5, 0], ["Au", "2g", 0, 0.5, 0.6334], ["Ge", "1c", 0.5, 0.5, 0.5], ["Ge", "1d", 0, 0, 0.5], ["Ge", "2g", 0, 0.5, 0.8739]], "relaxed_in": "r²SCAN", "starting_structure": "a calculated one from the Alexandria database"}, "ground_state": {"method": "r²SCAN", "program": "dft", "energy_above_hull_meV_per_atom": 17, "magnetic_order": "none"}, "notes_on_the_results": {"notes": ["At Au2, a coarser mesh of k-points changes the gradient by 5%.", "By Löwdin's projections in the DFT code, Au1's d orbitals hold 9.56 electrons, and dxy + dx²−y² − (dxz + dyz)/2 − dz² is +0.02, with z along the axis of Vzz; Au2's d orbitals hold 9.51 electrons, and dxy + dx²−y² − (dxz + dyz)/2 − dz² is +0.01, with z along the axis of Vzz. These counts move charge from anions to cations, so they compare only between sites with like neighbours, and to about 0.03 electron. A positive imbalance makes Vzz more positive, but uneven p orbitals, which aren't counted, often outweigh it.", "The gradient at Au1 and Au2 is less sure than the known error says. Those of linear gold(I) were 11 to 38% too small, and those of square-planar gold(III) up to 1.9 mm/s off, most of all where the measured one is near zero.", "At La, Cu, Ge1, Ge2 and Ge3, a coarser mesh of k-points may change the gradient by up to a quarter, or by 0.04 × 10²¹ V/m² where it is small.", "Where the asymmetry is near 1, Vzz's sign and axis say little."]}, "run_times": {"this_property": ["r²SCAN single point with electric field gradients (10 atoms, 1,960 k-points): 4.7 min on 4 vCPUs (Intel Xeon).", "r²SCAN single point with electric field gradients on a coarser k-mesh as a check (10 atoms, 968 k-points): 48 s on 4 vCPUs (Intel Xeon).", "r²SCAN single point (10 atoms, 432 k-points): 51 s on 4 vCPUs (AMD EPYC).", "Together these used 25 vCPU-minutes."]}}